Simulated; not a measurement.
{"material": "amorphous Si₇₃C₂₇ at 2.223 g/cm³", "family": "covalent amorphous films", "design": {"base": "Si", "second": "C", "second_percent": 27, "third": null, "third_percent": 0, "fourth": null, "fourth_percent": 0, "packing": 91}, "nominal_atomic_percent": {"C": 27.0, "Si": 73.0}, "method": "One cell of this glass, which learned potentials quenched from the melt and DFT then relaxed. One cell's values scatter about the glass's. Springs hindered gas molecules from forming while it was hot, and where there is Si they also hinder any O from bonding to C or H. The density is an input. So fast a quench leaves far more dangling bonds than a real film has, and the composition may really crystallise or unmix. VASP then calculated the cells in r²SCAN+rVV10 at one k-point, without spin. A cell counts as relaxed if no force is over 0.15 eV/Å. A learned potential proposes how the ions follow a strain or a field, and directions in which it slides are pinned. That can leave one cell's modulus a fifth too high. The moduli are Voigt's averages, an upper bound. Neighbours are counted within 0.4 Å of the sum of their covalent radii but not across four-membered rings, and their means are over the atoms other than hydrogen. The mean bond length averages each kind of bond's median, and leaves out bonds to hydrogen. The formation energy is from the elements' crystals and molecules, whose runs had their own cutoff and k-meshes, with no correction. The electrons' responses are plain r²SCAN's. The spectrum is of independent electrons on a finer mesh, with the empty bands raised by HSE06's shift. The index is at 633 nm, from ε∞ in a finite field, with that spectrum's dispersion. A defect's absorption can pull a cell's index below √ε∞.", "check_against_measurements": {"summary": "Against measurements on deposited films, at their measured densities, this method's mean error, and its root-mean-square error in a change, were: Young's modulus 15% high and 31% (9 cases, and 4 with no value); index 31% high and 76% (10 cases, and 7 with no value); dielectric constant κ 4% low and 23% (13 cases, and 1 with no value). Over amorphous materials of all sorts, they were 1% high and 2% for 50 bond lengths, and 1% high and 13% for 53 coordination numbers. The index did no better than predicting no change. No formation energy or thermal conductivity was compared.", "properties": {"Young's modulus": {"bar": "missed, with an error in a change of 31%, against a bar of 22% and 143% for predicting no change", "least_change_taken_as_resolved": "37%"}, "dielectric constant κ": {"bar": "missed, with an error in a change of 23%, against a bar of 15% and 40% for predicting no change", "least_change_taken_as_resolved": "27%"}, "mean bond length": {"bar": "missed, with an error in a change of 2.7% among films, against a bar of 2% and 22% for predicting no change", "least_change_taken_as_resolved": "4%"}, "mean coordination number": {"bar": "missed, with an error in a change of 13% (15% among films), against a bar of 10% and 69% for predicting no change", "least_change_taken_as_resolved": "17%"}}, "failed": {"refractive index": "an error in a change of 76%, against a bar of 3.5% and 18% for predicting no change"}}, "atoms_in_the_cell": {"C": 27, "Si": 73}, "density_g_per_cm3": 2.223, "youngs_modulus_gpa": 109.162, "mean_coordination": 3.84, "mean_bond_length_angstrom": 2.152, "formation_energy_ev_per_atom": 0.325, "pressure_gpa": -6.54, "bulk_modulus_gpa": 54.172, "shear_modulus_gpa": 46.885, "failures": [], "structure_from_the_learned_potential": {"cubic_cell_side_angstrom": 12.105, "positions_angstrom": {"C": [[11.691, 11.042, 1.198], [6.739, 3.014, 11.984], [4.8, 5.649, 11.755], [6.162, 8.205, 10.442], [4.723, 8.707, 7.711], [6.524, 10.99, 9.025], [1.227, 8.801, 11.759], [4.828, 6.251, 5.735], [2.455, 7.908, 4.446], [4.952, 0.884, 10.714], [7.682, 7.152, 7.175], [1.879, 11.899, 11.625], [7.511, 6.318, 4.054], [2.293, 9.867, 2.237], [3.23, 7.356, 10.024], [3.827, 10.174, 10.179], [5.075, 11.267, 2.6], [2.237, 6.543, 1.629], [8.05, 0.885, 10.896], [7.79, 0.867, 2.0], [5.293, 8.773, 3.633], [4.959, 6.435, 2.683], [9.881, 2.714, 0.392], [5.596, 5.813, 8.673], [7.35, 8.097, 1.248], [4.299, 8.609, 0.601], [6.704, 10.689, 0.186]], "Si": [[2.06, 9.552, 5.395], [7.924, 7.495, 10.283], [5.051, 4.553, 2.541], [8.237, 9.862, 1.176], [1.739, 6.396, 7.233], [10.75, 6.177, 1.306], [6.597, 11.823, 10.751], [3.55, 11.822, 10.856], [0.857, 11.435, 10.014], [10.029, 8.614, 4.71], [11.315, 0.916, 9.477], [8.312, 10.829, 8.349], [8.791, 8.422, 8.268], [7.364, 2.53, 10.238], [6.517, 7.49, 2.858], [8.306, 4.52, 3.457], [6.229, 0.014, 1.455], [4.18, 9.657, 2.176], [3.008, 2.932, 0.576], [2.594, 4.653, 2.32], [8.772, 0.582, 3.5], [3.454, 4.998, 6.441], [6.038, 10.415, 4.055], [5.677, 7.123, 7.207], [9.595, 4.408, 5.461], [1.874, 6.078, 10.442], [4.057, 6.799, 1.087], [11.909, 9.373, 10.583], [3.077, 8.785, 11.218], [2.583, 10.452, 8.692], [11.2, 2.417, 7.58], [8.92, 2.622, 6.978], [5.828, 0.016, 7.597], [4.07, 10.336, 6.796], [6.132, 5.268, 4.806], [8.27, 6.643, 0.425], [11.305, 2.48, 11.344], [8.732, 3.913, 8.945], [5.003, 6.72, 10.228], [1.967, 11.163, 3.581], [4.49, 4.218, 8.592], [11.214, 8.199, 8.491], [1.236, 10.365, 0.728], [7.505, 5.884, 8.641], [9.432, 11.879, 10.247], [10.121, 3.807, 1.838], [11.746, 3.223, 5.318], [0.132, 6.034, 8.868], [10.376, 10.48, 0.025], [11.097, 4.008, 9.374], [5.229, 1.858, 0.231], [5.42, 9.514, 9.305], [7.911, 0.479, 6.385], [8.266, 1.855, 0.47], [8.521, 10.339, 3.569], [11.953, 8.748, 6.229], [11.495, 7.483, 3.211], [6.324, 4.745, 0.481], [1.035, 6.766, 5.01], [6.322, 3.132, 4.053], [1.736, 4.457, 4.64], [4.245, 7.357, 4.251], [4.225, 0.049, 4.055], [10.83, 1.986, 3.403], [1.209, 1.398, 0.372], [2.956, 8.124, 8.32], [5.382, 1.904, 9.059], [3.483, 4.451, 10.92], [6.058, 8.907, 0.063], [8.636, 6.738, 5.539], [1.7, 8.091, 2.741], [0.149, 0.332, 2.293], [0.922, 6.928, 0.281]]}}, "structure_relaxed_by_dft": {"cubic_cell_side_angstrom": 12.105, "positions_angstrom": {"C": [[11.683, 11.007, 1.197], [6.727, 3.01, 11.96], [4.793, 5.652, 11.775], [6.155, 8.199, 10.443], [4.712, 8.695, 7.711], [6.508, 10.986, 9.018], [1.22, 8.785, 11.761], [4.836, 6.244, 5.735], [2.474, 7.922, 4.454], [4.941, 0.875, 10.729], [7.684, 7.159, 7.184], [1.871, 11.887, 11.632], [7.529, 6.349, 4.05], [2.283, 9.879, 2.234], [3.213, 7.332, 10.035], [3.811, 10.167, 10.171], [5.062, 11.282, 2.62], [2.238, 6.544, 1.635], [8.047, 0.889, 10.884], [7.832, 0.847, 1.967], [5.307, 8.795, 3.653], [4.963, 6.472, 2.685], [9.871, 2.751, 0.379], [5.589, 5.796, 8.687], [7.352, 8.108, 1.245], [4.288, 8.612, 0.602], [6.689, 10.684, 0.179]], "Si": [[2.093, 9.589, 5.37], [7.925, 7.483, 10.279], [5.083, 4.576, 2.547], [8.24, 9.864, 1.14], [1.728, 6.406, 7.242], [10.75, 6.165, 1.327], [6.585, 11.825, 10.744], [3.55, 11.809, 10.871], [0.86, 11.427, 10.005], [10.044, 8.628, 4.726], [11.319, 0.904, 9.5], [8.315, 10.826, 8.345], [8.775, 8.432, 8.281], [7.343, 2.531, 10.218], [6.539, 7.503, 2.855], [8.325, 4.54, 3.452], [6.257, 12.099, 1.456], [4.16, 9.667, 2.164], [3.001, 2.926, 0.586], [2.593, 4.654, 2.324], [8.76, 0.634, 3.522], [3.458, 5.005, 6.467], [6.124, 10.408, 3.977], [5.673, 7.119, 7.219], [9.617, 4.412, 5.449], [1.846, 6.051, 10.465], [4.052, 6.809, 1.088], [11.912, 9.371, 10.575], [3.07, 8.78, 11.221], [2.567, 10.429, 8.677], [11.218, 2.378, 7.589], [8.939, 2.621, 6.957], [5.818, 0.029, 7.625], [4.078, 10.333, 6.781], [6.127, 5.293, 4.775], [8.258, 6.637, 0.41], [11.298, 2.496, 11.336], [8.724, 3.893, 8.926], [4.998, 6.712, 10.242], [1.911, 11.19, 3.574], [4.485, 4.192, 8.627], [11.198, 8.177, 8.519], [1.234, 10.358, 0.715], [7.498, 5.859, 8.658], [9.428, 11.849, 10.259], [10.104, 3.813, 1.861], [11.752, 3.202, 5.331], [0.119, 6.006, 8.864], [10.367, 10.457, 0.006], [11.093, 3.99, 9.362], [5.228, 1.857, 0.242], [5.413, 9.505, 9.308], [7.875, 0.507, 6.374], [8.267, 1.861, 0.451], [8.571, 10.381, 3.526], [12.013, 8.701, 6.26], [11.513, 7.512, 3.216], [6.333, 4.741, 0.468], [1.049, 6.757, 4.977], [6.383, 3.148, 4.093], [1.742, 4.463, 4.66], [4.259, 7.37, 4.263], [4.182, 0.065, 4.032], [10.843, 1.999, 3.407], [1.206, 1.411, 0.354], [2.957, 8.115, 8.346], [5.342, 1.909, 9.061], [3.471, 4.448, 10.934], [6.044, 8.903, 0.062], [8.652, 6.754, 5.55], [1.723, 8.105, 2.74], [0.11, 0.337, 2.265], [0.903, 6.919, 0.291]]}}, "run_times": ["melt and quenches on learned NEPs in LAMMPS, and an anneal on PET-MAD-S 1.6, 6 runs (100 atoms): 2,265 to 2,629 s each on 4 vCPUs (Intel Xeon).", "r²SCAN+rVV10 relaxation in VASP, 6 runs (100 atoms): 447 to 1,144 s each on 16 vCPUs (AMD EPYC).", "r²SCAN response to a field in VASP, 2 runs (100 atoms): 1,605 to 3,091 s each on 16 vCPUs (AMD EPYC, Intel Xeon).", "r²SCAN+rVV10 force constants in VASP, 2 runs (100 atoms): 826 to 873 s each on 16 vCPUs (AMD EPYC).", "r²SCAN+rVV10 elastic constants in VASP, 6 runs (100 atoms): 1,122 to 1,852 s each on 16 vCPUs (AMD EPYC, Intel Xeon).", "HSE06 levels in VASP, 4 runs (100 atoms): 111 to 204 s each on 16 vCPUs (AMD EPYC, Intel Xeon).", "r²SCAN optical spectrum in VASP, 4 runs (100 atoms): 451 to 651 s each on 16 vCPUs (AMD EPYC, Intel Xeon).", "r²SCAN response to a field in VASP, with no result, 2 runs: 90 to 245 s each on 16 vCPUs (AMD EPYC)."]}